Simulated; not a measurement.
{"formula": "La11Pd4Ag9", "space_group": "Cmmm", "property": "orbital make-up of the electronic states", "method": {"name": "r²SCAN, with Löwdin's projections of the states", "program": "our DFT code", "known_error": "In our tests on 61 crystals, our DFT code and VASP agreed within 0.05 eV on a centre and 1 point on a share nine times in ten, but another choice of orbitals often changes a share by 10 to 60% of itself, and typically moves a centre by 0.1 eV, or by 0.3 for an early metal's d and 0.7 for a metal's p."}, "notes": ["Our DFT code projects the states on free atoms' orbitals, made orthogonal by Löwdin's method, and our own script averages over energy, so counts and shares are approximate.", "A shell's centre is the mean energy of the middle 80% of its filled states, over all its element's atoms, and its marks are the means around their 10% and 90% points. Its count includes its share of the bonds, so a formally empty shell has one too.", "Energies are from the Fermi level, and states are counted down to −12 eV, or −17 for La 5d. A shell may have gaps between its marks, so its centre is a mean and needn't be a level. Weight in a distant band can pull a mark far out, and the centre too.", "Densities of states are of both spins, and are converged to about 5%, except beside narrow peaks and in dips. Those at the Fermi level are averaged over about 0.1 eV, so beside a steep edge they take in its tail.", "The rest of the states lies in shells that aren't named, such as most elements' outer s, or in no orbital, as between the atoms. Most metals' empty p shells aren't projected on, so their neighbours' counts and shares take in part of that weight.", "The d shell of La is wide enough to take in part of the neighbours' states, so its weight in the filled states and at the Fermi level can be too high.", "The f shell of La is empty in the free atom, so its count is mixed in from other states, and its weight in the filled states and at the Fermi level depends much on the projection."], "values": {"filled_shells": {"La 5d": {"electrons_per_atom": 2.2, "centre_eV": -1.86, "lower_mark_eV": -4.7, "upper_mark_eV": -0.2}, "La 4f": {"electrons_per_atom": 0.2, "centre_eV": -1.87, "lower_mark_eV": -4.8, "upper_mark_eV": -0.1}, "Pd 4d": {"electrons_per_atom": 9.2, "centre_eV": -3.48, "lower_mark_eV": -4.3, "upper_mark_eV": -2.7}, "Ag 4d": {"electrons_per_atom": 9.7, "centre_eV": -4.96, "lower_mark_eV": -5.3, "upper_mark_eV": -4.4}}, "states_at_the_fermi_level_per_eV_per_atom": 0.79, "mean_states_per_eV_per_atom_in_ranges_from_the_fermi_level": {"−1.5 to 0 eV": 0.52, "−0.3 to 0 eV": 0.83, "0 to 0.3 eV": 0.93, "0 to 1.5 eV": 1.06}, "shares_at_the_fermi_level_percent": {"La 5d": 66, "La 4f": 7, "Ag 4d": 3, "Pd 4d": 2, "the rest": 22}, "states_at_the_fermi_level_per_eV_per_atom_of_its_element": {"La 5d": 1.14, "La 4f": 0.12, "Pd 4d": 0.1, "Ag 4d": 0.058}}, "structure": {"cell": {"a": 14.649, "b": 22.02, "c": 3.87}, "sites": [["La", "2a", 0, 0, 0], ["La", "4g", 0.2946, 0, 0], ["La", "4i", 0, 0.1691, 0], ["La", "4i", 0, 0.3686, 0], ["La", "8p", 0.2382, 0.172, 0], ["Pd", "8q", 0.1508, 0.4014, 0.5], ["Ag", "2c", 0.5, 0, 0.5], ["Ag", "8q", 0.1046, 0.2662, 0.5], ["Ag", "8q", 0.1393, 0.0724, 0.5]], "relaxed_in": "r²SCAN", "starting_structure": "a calculated one from the Alexandria database"}, "ground_state": {"method": "r²SCAN", "program": "our DFT code", "energy_above_hull_meV_per_atom": 16, "magnetic_order": "none"}, "notes_on_the_results": {"notes": ["Within 1.5 eV of the Fermi level the density of states, per eV and atom and averaged over about 0.1 eV, is highest (2.08) at the upper end of that range. Within 1.5 eV of the Fermi level it is lowest (0.26) at −1.05 eV."]}, "run_times": {"this_property": ["Our DFT code, r²SCAN single point with density of states (24 atoms, 81 k-points, 612-point k-mesh for the density of states): 3.0 min on 16 vCPUs (Intel Xeon)."]}}